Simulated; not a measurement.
{"formula": "Ba3ZnNb2O9", "space_group": "P-3m1", "property": "point defect", "of": {"defect": "W on Nb's site"}, "method": {"name": "r²SCAN supercell at one k-point, searched from several starting structures in PBEsol, relaxed in VASP, given its energies by single points in our DFT code, corrected for its size, and set against HSE06's band edges", "program": "VASP 6.6.1 for the supercells' structures, with our DFT code for their energies, our DFT code for the band edges and the permittivity, and pydefect 0.10.1 for the correction", "known_error": "Twenty donors' levels were 0.15 eV from measured ones on average, but the seven deeper than 0.1 eV were 0.4 off and the worst 1.4; formation energies were 0.5 eV off for Schottky and Frenkel pairs, nearly all in halides, and a like calculation of neutral oxygen vacancies was 0.8 eV off. All those tests but the oxygen vacancies' had VASP's energies for the supercells, and not our DFT code's. The cells weren't relaxed again in our DFT code, which would usually change the energies only slightly. A capture's relaxation and emission peak are more sensitive to that."}, "notes": ["Charges from +1 to −1 were calculated, in a supercell of 90 atoms whose images lie 10.0 Å apart. There, at one mean-value k-point, away from Γ, VASP relaxed ten defect structures with PBEsol, and then, with r²SCAN, the best at each charge that the defect held. A relaxation stops, often at its first step in the second functional, once it is predicted to gain under 4 meV more in the first or 8 meV in the second, and that gain is counted. One that runs out of steps may have up to 50 meV left. The size correction (after Kumagai and Oba) uses a static permittivity of 36 to 60 by axis.", "Only the nearest neighbours are listed, so longer bonds may be left out. In such a compound of Nb, HSE06's gap may be too wide as well as too narrow, and the levels' depths err with it. The edges' error also passes into the formation energies of charged states, and of those with a shallow or localised carrier.", "Spin–orbit coupling is left out, though it is strong in the 5d shell of W, so any level or spin that involves that shell is less sure.", "The remaining notes are on the crystal's structure and ground state.", "In a wide-gap oxide of Ti, V, Nb, Ta, Mo or W, the gap in r²SCAN is typically 0 to 15% below the measured edge of absorption, by our tests."], "caution": "Some of these results are doubtful; see the notes after them.", "structure": {"cell": {"a": 5.789, "c": 7.11}, "sites": [["Ba", "1a", 0, 0, 0], ["Ba", "2d", "1/3", "2/3", 0.3352], ["Zn", "1b", 0, 0, 0.5], ["Nb", "2d", "1/3", "2/3", 0.8227], ["O", "3e", 0.5, 0, 0], ["O", "6i", 0.1722, 0.8278, 0.6757]], "relaxed_in": "r²SCAN", "starting_structure": "a calculated one from the Materials Project"}, "values": {"host_band_gap_eV": 4.35, "stable_charges": [1, 0], "further_charges_may_be_stable": true, "transition_levels": [{"charges": "+1/0", "above_valence_band_eV": 3.68, "below_conduction_band_eV": 0.67, "kind": "electron localised at the defect"}], "formation_energy_with_fermi_level_at_valence_band_top_eV": {"+1": -3.29, "0": 0.38}, "formation_energy_with_fermi_level_in_mid_gap_eV": -1.12, "growth_for_these_energies": {"favours_the_defect": "most", "chemical_potentials_from_elements_at_0_K_eV": {"W": -0.6, "Nb": -2.78}, "in_equilibrium_with": ["solid BaZn₁₃ from the Materials Project", "solid Ba₃W₂O₉ from the Materials Project", "solid BaWO₄ from the Materials Project", "solid Ba₂ZnWO₆ from the Materials Project"]}, "unpaired_electrons": {"+1": 0, "0": 1}, "capture_of_a_carrier": {"charge_before": 0, "captures": "hole", "zero_phonon_line_eV": 3.68, "relaxation_energy_eV": 0.84, "mean_phonon_energy_meV": 80, "huang_rhys_factor": 10.5, "classical_barrier_to_nonradiative_capture_eV": 2.41, "emission_peak_if_radiative_eV": 2.84, "emission_width_at_300_K_eV": 0.64}}, "ground_state": {"method": "r²SCAN", "program": "our DFT code", "energy_above_hull_meV_per_atom": 0, "magnetic_order": "none"}, "notes_on_the_results": {"notes": ["Aligned by the mean electrostatic potential, HSE06's valence-band top lies 0.75 eV below r²SCAN's, and its conduction-band bottom 0.31 eV above r²SCAN's, whose gap is 3.29 eV with the supercell's settings. Unless it is said below, a deep level stays put while those edges move, so its depth changes by that edge's shift.", "The formation energies and levels are from single points in our DFT code with r²SCAN, at the same k-point, on the structures that VASP relaxed: the perfect cell's and the defect's at charges of +1, 0 and −1, and also as the trapped electron distorts it. The elements' energies are our DFT code's too, as the chemical potentials are. The structures, the spins, the orbitals that decide which states count and the relaxation that follows a capture are VASP's. So are r²SCAN's own gap and band edges above, and the energy by which the perfect crystal traps a carrier, which therefore compares only roughly with the energies here.", "At the level (+1/0) the electron is localised on a single W (one with 6 O neighbours). Its energy is taken from the orbital that it fills, in the distorted cell with that orbital empty, since r²SCAN would spread it out, and moves with the conduction-band bottom from r²SCAN to HSE06. It isn't known whether the defect can turn negative, since no starting structure put a second electron into the first one's distortion.", "At a charge of +1, it has 6 O at 1.87 to 1.99 Å, where Nb had 6 O at 1.92 to 2.09 Å. At a charge of 0 the defect has the localised electron. 64% of its orbital is on one W, with 14% in all on two O nearby. The W's 6 bonds to O, of 1.87 to 1.99 Å, change by between −0.01 and +0.09 Å.", "At a charge of 0 the defect can capture a hole from the valence-band top, which frees 3.68 eV. The atoms then move, by 1.4 amu^½ Å in mass-weighted distance, and give 0.84 eV to phonons, so the emission peaks at 2.84 eV. Of that relaxation, 0.32 eV is the correction for the cell's size, mostly for the ions' polarisation beyond it. The motion and its forces are only those within the cell. By the forces that set off that motion, the phonons' mean energy is 80 meV, and so the Huang–Rhys factor is 10. That makes the band 0.61 eV wide at half its height in the cold, and 0.64 eV at 300 K. The two states' parabolas cross 2.4 eV up, which is the classical barrier to capture without light. Any error in HSE06's gap passes into these energies. Stiff modes rule the phonons' mean energy, so the Huang–Rhys factor is a lower bound. This isn't the light of a transition within W's own d or f shells, which wasn't calculated. The hole is taken from its band's edge, though by this method it first traps itself in this crystal, by 0.48 eV, which would lower the zero-phonon line by as much. In our tests in GaN, this method's emission peaks were 0.15 to 0.9 eV too low.", "Where W has a partly filled d or f shell, its levels are less sure, since r²SCAN misplaces such a shell. At a charge of −1 the extra electrons spread widely from each of the search's usual starting structures that settled in PBEsol, whose conduction band lies too low. So four distorted starting structures were relaxed again at a k-point where that band lies 0.12 eV higher. None gave a settled structure with those electrons localised in the gap. A DX centre isn't ruled out.", "By this method an electron also traps itself in the perfect crystal, by 0.17 eV, so no more than the rest of its depth binds it to the defect.", "O₂ is taken as no richer than at 1000 K and 1 bar, and all else is at 0 K. With the Fermi level less than 3.29 eV above the valence-band top its energy is below zero, so it would form until it had pushed the Fermi level back."]}, "run_times": {"this_property": ["Our DFT code, r²SCAN single point (15 atoms, 4×4×4 k-mesh): 7 s on 4 vCPUs (AMD EPYC).", "Our DFT code, HSE06 single point with band energies (15 atoms, 36 k-points, bands at 2 k-points): 39 s on 16 vCPUs (AMD EPYC).", "Our DFT code, r²SCAN single point with band energies (15 atoms, 100 k-points, bands at 4 k-points): 12 s on 4 vCPUs (AMD EPYC).", "Our DFT code, r²SCAN DFPT Γ-point phonons, permittivity and Born charges with their ground state (15 atoms, 4×4×4 k-mesh, further k-points of its own for the field's response): 24 s on 16 vCPUs (AMD EPYC).", "pydefect, finite-size charge corrections, 15 runs: 2 to 4 s each on 4 vCPUs, summing to 43 s.", "Our DFT code, r²SCAN single point, 5 runs (90 atoms, 1 k-point): from 23 s (charged cell) to 2.7 min (spin-polarised) on 4 vCPUs (Intel Xeon), summing to 7.7 min.", "Our DFT code, r²SCAN single point with band energies (15 atoms, 100 k-points, bands at 16 k-points): 11 s on 4 vCPUs (Intel Xeon).", "Its runs, timed or not, include those on the perfect crystal, and any on an element, but not those behind its hull of competing phases."]}}